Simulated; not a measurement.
{"formula": "Cs2NiPuO6", "space_group": "C2/m", "property": "magnetic ground state among collinear orders", "method": {"name": "r²SCAN+U (U = 2.4 eV on Ni)", "program": "dft", "known_error": "On oxides and halides with a U in our tests, it told rightly whether a magnet has a net moment or is an antiferromagnet in 158 of 184, missed measured ordered moments by 0.3 μB on average, and gave an order to 10 of 11 that really have none."}, "notes": ["The moments are spins alone, and a site's is that within a sphere whose radius is about 0.4 of its atom's shortest bond.", "A label such as Ni2 counts that element's sites, in the structure's order.", "The values with spin–orbit coupling rest on a further run, with no atom moved and the spins started along c. All the others leave it out. A small change in an actinide's spin doesn't show that the coupling matters little.", "A partly filled 5f shell has several states in r²SCAN, and a calculation can end in one that is up to 0.1 eV per atom above the lowest, with another gap and another ranking of the magnetic orders. An order of the 5f electrons can distort a crystal far more here than it really does: in our tests it strained a cubic one by 3.5%.", "The moments on plutonium are the spins alone, without the orbital moment, which opposes the spin and is usually as large or larger. The real moments on plutonium, and their order, may be quite different, or they may vanish.", "r²SCAN puts the filled 5f levels of plutonium too high and the empty ones too low, so the real gap may be much wider than r²SCAN's, as it was by 1.5 to 2 eV in our tests of three dioxides.", "With spin–orbit coupling a gap in r²SCAN+U is usually too narrow, so it needn't be nearer the real one than the gap without."], "caution": "Some of these results are doubtful; see the notes after them.", "structure": {"cell": {"a": 15.449, "b": 6.474, "c": 10.63, "beta": 133.3}, "sites": [["Cs", "4i", 0.3325, 0, 0.4245], ["Cs", "4i", 0.3338, 0, 0.9274], ["Ni", "2a", 0, 0, 0], ["Ni", "2c", 0, 0, 0.5], ["Pu", "4i", 0.0122, 0, 0.7616], ["O", "4i", 0.1236, 0, 0.5026], ["O", "4i", 0.1465, 0, 0.0112], ["O", "8j", 0.0565, 0.1975, 0.1763], ["O", "8j", 0.0739, 0.2024, 0.6986]], "relaxed_in": "r²SCAN+U (U = 2.4 eV on Ni)", "starting_structure": "a calculated one from the Alexandria database"}, "values": {"magnetic_order": "ferromagnetic", "kind_of_order_is_decided_in_this_method": false, "net_moment_μB_per_formula_unit": 2.0, "magnetisation_T": 0.12, "site_moments_μB": {"Ni2": 1.03, "Ni1": 1.02, "Pu": 1.26, "O4": -0.08, "O3": -0.12, "O2": -0.04, "O1": -0.14}, "with_spin_orbit": {"sizes_of_spin_moments_μB": {"Ni": 1.03, "Pu": 1.14}, "net_spin_moment_μB_per_formula_unit": 1.98}, "without_it_on_the_same_k_points": {"sizes_of_spin_moments_μB": {"Ni": 1.03, "Pu": 1.26}, "net_spin_moment_μB_per_formula_unit": 2.0}, "list_of_orders_from_another_structure_or_filling": [{"order": "parallel spins", "energy_meV_per_magnetic_atom": 0}, {"order": "spins opposed in none of the Ni–Pu pairs at 2.65 Å and 2/3 of the Ni–Ni pairs at 6.48 Å", "energy_meV_per_magnetic_atom": 0.8}, {"order": "Ni opposed to Pu (spins opposed in all of the Ni–Pu pairs at 2.65 Å and none of the Ni–Ni pairs at 6.48 Å) (1.0 μB on Pu)", "energy_meV_per_magnetic_atom": 19.0}]}, "ground_state": {"method": "r²SCAN+U", "program": "dft", "energy_above_hull_meV_per_atom": 134}, "notes_on_the_results": {"notes": ["By their coarse meshes of k-points, the list's energies can be several meV off.", "The runs in the list of orders had another structure, spin state or filling of the orbitals than the ground state, so their energies don't measure the coupling of its spins.", "The crystal's relaxation began in space group P-3m1 with 10 atoms in the primitive cell, and didn't keep that symmetry.", "The magnetic order is undecided, since an order that lay near or below parallel spins in rougher runs has no final run on this structure. The values are for the lowest that has one.", "This is the lowest state found from seven collinear starts. The list's distances and energies, per Ni or Pu atom, are from rougher runs with fewer k-points, on the structure to which parallel spins first relaxed. With the two compared states relaxed and with the full k-points, the best other state, with Ni opposed to Pu, lies 5.6 meV per Ni or Pu atom higher. The list leaves out further states, from +19.7 up.", "Parallel spins gain 77 meV per Ni or Pu atom by a distortion that changes the crystal's symmetry, to which an opposed order led. Much of that gain may come from another filling of the f orbitals, and not from the atoms' moves.", "Another order, which lay 0.8 meV per Ni or Pu atom above parallel spins in the rougher runs, has no final run on this state's structure. So their lead may be smaller.", "The electrons with a U may settle in several states, and this is the lowest that a search found in this cell. The orbitals with a U have less symmetry than the starting structure, and the atoms were free to follow."]}}